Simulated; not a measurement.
{"formula": "NaTlSiO4", "space_group": "Pnma", "property": "relaxed structure and formation energy", "method": {"name": "r²SCAN", "program": "our DFT code", "known_error": "On oxides and halides in our tests, it missed measured formation enthalpies by 0.07 eV per atom and volumes by 1% on average. Its competing phases and elements may have used any of our builds. Put on one zero, their energies agreed within 0.13 meV per atom in nine of ten, but about one magnetic run in fifty ended in another state."}, "notes": ["A learned potential took the relaxation's first steps, and DFT finished it. No distortion of lower symmetry was looked for, except any that an order of spins or orbitals brings, so the crystal may be unstable against one.", "The values with spin–orbit coupling rest on a further run, with no atom moved. All the others leave it out. In our tests on six compounds, our DFT code and VASP differed by 0.01 eV per atom on average in the coupling's effect on the formation energy.", "The hull is built from a list of measured and predicted phases of these elements, in the same method. Most of those were relaxed by a learned potential and then loosely by DFT, which in a few left the potential's cell as it was.", "Without spin–orbit coupling, which lowers free atoms of Tl, Pb, Bi and Po, the cohesive energy is too high.", "A label such as O1 counts that element's sites, in the structure's order.", "The formation energy is relative to bcc Na, hcp Tl, diamond Si and O₂ molecules.", "Our list of phases has no other structure of this formula, so none was compared.", "The gap in r²SCAN is typically 20 to 30% too narrow, by our tests."], "values": {"formation_energy_eV_per_atom": -2.037, "energy_above_hull_meV_per_atom": 0, "cohesive_energy_eV_per_atom": 4.78, "band_gap_eV": 1.96, "gap_is_direct": false, "least_direct_gap_eV": 1.99, "density_g_per_cm3": 5.89, "volume_Å3_per_atom": 12.87, "magnetic_order": "none", "formation_energy_with_spin_orbit_eV_per_atom": -2.022, "band_gap_with_spin_orbit_eV": 1.96, "least_direct_gap_with_spin_orbit_eV": 1.99, "dimensions_of_bonding": 3, "is_polar": false, "nearest_neighbours_Å": {"Si–O": 1.62, "Tl–O": 2.16, "Na–O": 2.36}, "neighbours": {"Na": "6 O (2 at 2.36, 2 at 2.37 and 2 at 2.41 Å)", "Tl": "6 O at 2.16 to 2.38 Å", "Si": "4 O (1 at 1.62, 1 at 1.63 and 2 at 1.66 Å) [SiO₄ tetrahedron, angles 100 to 115°]", "O1": "1 Si at 1.63 Å, 1 Tl at 2.16 Å and 2 Na at 2.37 Å", "O2": "1 Si at 1.62 Å, 1 Tl at 2.22 Å and 2 Na at 2.36 Å", "O3": "1 Si at 1.66 Å, 2 Tl at 2.25 and 2.38 Å and 1 Na at 2.41 Å"}, "shortest_distances_of_other_pairs_Å": {"Na–Si": 2.97, "Tl–Si": 3.06, "Na–Na": 3.25, "Na–Tl": 3.46, "Si–Si": 3.96}, "lowest_mixture_of_other_formulas": [{"formula": "Na2Si2O5", "space_group": "P2_1/c", "share_of_atoms": 0.643, "formation_energy_eV_per_atom": -2.728, "structure_is_from": "the Materials Project"}, {"formula": "Tl2O3", "space_group": "Ia-3", "share_of_atoms": 0.357, "formation_energy_eV_per_atom": -0.783, "structure_is_from": "the Materials Project"}], "energy_above_that_mixture_meV_per_atom": -4}, "structure": {"cell": {"a": 10.813, "b": 6.501, "c": 5.125}, "sites": [["Na", "4a", 0, 0, 0], ["Tl", "4c", 0.2177, 0.25, 0.4785], ["Si", "4c", 0.3996, 0.25, 0.9368], ["O", "4c", 0.0411, 0.25, 0.675], ["O", "4c", 0.3932, 0.25, 0.252], ["O", "8d", 0.1713, 0.5548, 0.293]], "relaxed_in": "r²SCAN", "before_relaxation": {"source": "a guess, made by putting other elements into another crystal's structure, and relaxing or resizing it with learned potentials", "space_group": "Pnma", "cell": {"a": 10.839, "b": 6.508, "c": 5.118}, "sites": [["Na", "4a", 0, 0, 0], ["Tl", "4c", 0.2175, 0.25, 0.4821], ["Si", "4c", 0.3995, 0.25, 0.9393], ["O", "4c", 0.04, 0.25, 0.6758], ["O", "4c", 0.394, 0.25, 0.2546], ["O", "8d", 0.172, 0.555, 0.2965]]}}, "notes_on_the_results": {"notes": ["Through its 6 O, Na shares edges with 2 Na, 2 Tl and 2 Si, and corners with 4 Tl and 2 Si. Through its 6 O, Tl shares edges with 2 Na and 1 Si, and corners with 4 Na, 4 Tl (Tl–O–Tl 130°) and 4 Si. Through its 4 O, Si shares edges with 2 Na and 1 Tl, and corners with 2 Na and 4 Tl.", "The relaxed crystal is itself among the listed phases, one built by analogy with a form of NaYSiO₄.", "No moments survive from a start with parallel spins.", "The band gap is indirect, from the zone-boundary point k = (0, 0.5, 0.5) to Γ. The least direct gap lies at Γ. Here k is in the reciprocal axes of the conventional cell."]}, "run_times": {"relaxation_and_ground_state": ["The learned potential PET-MAD, first guess at the structure, which DFT may not use (28 atoms): 19 s on 4 vCPUs (AMD EPYC).", "Our DFT code, r²SCAN single point, 2 runs (28 atoms): 13 s (16 k-points) and 26 s (36 k-points, spin-polarised) on 4 vCPUs (Intel Xeon).", "Our DFT code, r²SCAN single point (28 atoms, 108 k-points): 7 s on 16 vCPUs (Intel Xeon).", "Our DFT code, r²SCAN relaxation (28 atoms, 36 k-points, 5 steps): 12 s on 16 vCPUs (Intel Xeon).", "Our DFT code, r²SCAN single point with band energies (28 atoms, 36 k-points, bands at 54 k-points): 16 s on 16 vCPUs (Intel Xeon).", "Our DFT code, r²SCAN single point with band energies (28 atoms, 36 k-points, bands at 8 k-points): 21 s on 4 vCPUs (Intel Xeon).", "Our DFT code, r²SCAN+SOC single point with band energies (28 atoms, 16 k-points, bands at 12 k-points): 20 s on 16 vCPUs (Intel Xeon).", "Together these used 20 vCPU-minutes."]}}